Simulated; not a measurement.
{"formula": "Sr2CaMoO6", "space_group": "P2_1/c", "property": "lattice thermal conductivity", "of": {"temperature_K": 600}, "method": {"name": "the phonons' Boltzmann equation with three-phonon, four-phonon and isotope scattering, and wave-like tunnelling between branches, on forces from r²SCAN", "program": "The DFT code, phono3py 4.13 and FourPhonon 1.3, with our own scripts for the force constants", "known_error": "In our tests near 300 K, some in PBEsol, crystals that were too anharmonic for this method or had imaginary modes came out at 0.3 to 4 times the measured value."}, "notes": ["Wavevectors q are in the reciprocal axes of the conventional cell.", "The remaining notes are on the crystal's structure and ground state.", "The gap in r²SCAN is typically 20 to 30% too narrow, by our tests."], "caution": "Some of these results are doubtful; see the notes after them.", "values": {"conductivity_W_per_m_K": null}, "structure": {"cell": {"a": 5.749, "b": 5.871, "c": 9.979, "beta": 124.98}, "sites": [["Sr", "4e", 0.2583, 0.044, 0.7486], ["Ca", "2a", 0, 0, 0], ["Mo", "2d", 0.5, 0, 0.5], ["O", "4e", 0.191, 0.0268, 0.2733], ["O", "4e", 0.2714, 0.687, 0.04], ["O", "4e", 0.3644, 0.2322, 0.0475]], "relaxed_in": "r²SCAN", "starting_structure": "a measured one from the Crystallography Open Database"}, "ground_state": {"method": "r²SCAN", "program": "dft", "energy_above_hull_meV_per_atom": 0, "magnetic_order": "none"}, "notes_on_the_results": {"notes": ["The conductivity isn't settled, since at 600 K the calculated widths of its phonons are on average 8.9% of their frequencies, and we trust this perturbation theory only up to 8%. The fitted force constants give no imaginary phonon.", "The solution itself came to 1.45 W/(m K), as a mean over directions. That and the figures below may be far off, and count as no values. In our tests, crystals that were too anharmonic mostly came out at 0.4 to 0.9 times their measured conductivities, but CuI at 4 times. The force constants were fitted to the forces in 70 randomly displaced supercells, with Born charges found by perturbation theory with r²SCAN.", "By direction, the solution came to 1.38 W/(m K) along a, 1.37 along b and 1.56 along c.", "The heat capacity is 2.82 MJ/(m³ K). In displacements as large as classical thermal motion's, the cubic forces are 23% of the harmonic ones. The strongest bonds set that figure, which says little of a loosely held atom. Over all the modes, most of which carry little heat, the phonons' widths are on average 8.9% of their frequencies. Four-phonon collisions make 19% of the scattering of those that carry the heat.", "Half of the heat is carried by phonons below 53 cm⁻¹, and nine tenths below 270, in a spectrum that reaches 785 and whose widest gap runs from 469 to 531. Half is carried by free paths of over 11 nm, in modes that hold 0.35% of the heat capacity. Half is carried by phonons that are faster than 3.1 km/s, and half by those that live longer than 3.0 ps. These medians follow whichever modes still carry the heat, so more scattering can raise them.", "By frequency, in steps of 50 cm⁻¹ from zero, the shares of the heat are 43, 34, 7, 3, 2, 2, 1 and 3%, with 5% above 400. By branch, counted from the lowest at each wavevector, the first 6 carry 24, 23, 26, 2, 1 and 1%, and the other 54 together 25%.", "These are the 8 modes with the largest shares of the heat on this mesh of 315 wavevectors, each with its number of equivalent wavevectors, its frequency, speed and lifetime, and their joint share: branch 3 at q = (1/9, 0, −1/5), ×2, 47 cm⁻¹, 6.2 km/s, 7.2 ps, 5.2%; branch 3 at q = (0, 0, 1/5), ×2, 53 cm⁻¹, 6.1 km/s, 6.0 ps, 4.6%; branch 3 at q = (1/9, 1/7, −1/5), ×4, 67 cm⁻¹, 5.4 km/s, 3.1 ps, 3.4%; branch 1 at q = (0, 1/7, 0), ×2, 29 cm⁻¹, 3.4 km/s, 11 ps, 3.1%; branch 3 at q = (0, 1/7, 1/5), ×4, 71 cm⁻¹, 5.5 km/s, 2.6 ps, 2.9%; branch 3 at q = (0, 1/7, 0), ×2, 48 cm⁻¹, 5.3 km/s, 4.3 ps, 2.9%; branch 3 at q = (1/9, 0, 0), ×2, 49 cm⁻¹, 5.9 km/s, 4.0 ps, 2.8%; branch 2 at q = (0, 1/7, 0), ×2, 31 cm⁻¹, 3.7 km/s, 7.7 ps, 2.4%. The modes nearest Γ also stand for the longer waves that the mesh misses, so their shares, and those of the lowest frequencies, depend on the mesh. The four-phonon rates are sampled at random, so the lifetime and share of a mode that is scattered mostly that way can be far off.", "It would be 15% higher without four-phonon scattering, the same with one isotope of each element, and the same by relaxation times, which treat every collision as resisting the flow. Tunnelling between modes gives 43% of it, or 0.62 W/(m K), which is left out of the shares of the heat above. Our own correction for the longest sound waves, which phono3py's mesh samples poorly, gives 11% of the conductivity. In grains of 100 nm, whose walls scatter every phonon, it is 1.33 W/(m K), or 92% as much. Of the heat in those grains, tunnelling aside, half is carried below 59 cm⁻¹ and nine tenths below 310, and the lowest three branches carry 68%. With the bulk crystal's tunnelling, the conductivity within such a grain is 1.27 W/(m K) along a, 1.27 along b and 1.42 along c. Tunnelling isn't calculated again for the mean values without four-phonon scattering, with one isotope of each element and in grains, but is held at 0.62 W/(m K).", "By the fitted force constants, the lowest optical mode at Γ is 85 cm⁻¹, with 64% of its kinetic energy on Sr, 18% on Mo and 16% on O; and the lowest mode of the waves that double the cell, at q = (0, 0, 1/2), is 64 cm⁻¹, moving the atoms mostly along a, with 49% of its kinetic energy on Sr, 22% on O and 20% on Mo.", "At 600 K its phonons are strongly damped. Heat then also shifts their frequencies, which is left out, and can change the value by a third or more.", "A separate calculation of its harmonic spectrum, by frozen waves, found no imaginary mode at its own wavevectors."]}, "run_times": {"this_property": ["Drawing of randomly displaced supercells: 2 s on 4 vCPUs (Intel Xeon).", "r²SCAN single point, 74 runs: from 8 s (60 atoms, 6 k-points) to 37 s (100 atoms, 6 k-points) on 16 vCPUs, summing to 20 min.", "r²SCAN DFPT permittivity and Born charges with their ground state (20 atoms, 60 k-points, further k-points of its own for the field's response): 25 s on 16 vCPUs (AMD EPYC).", "phono3py and FourPhonon, phonon Boltzmann transport with three-phonon scattering and randomly sampled four-phonon processes, after a fit of force constants to given forces (20 atoms, 315 three-phonon q-points): 5.2 min on 16 vCPUs (Intel Xeon).", "Together these used 6.9 vCPU-hours."]}}